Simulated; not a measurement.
{"formula": "La4IrPt2", "space_group": "C2/m", "property": "electric field gradients and quadrupole couplings", "method": {"name": "r²SCAN", "program": "dft", "known_error": "These runs use's own PAW data, which differ from the ground state's."}, "notes": ["The gradients are for atoms at rest. Vzz is the tensor's principal value of largest size. A coupling is the size of eQVzz/h, for the isotope's tabulated quadrupole moment Q (Stone, IAEA, INDC(NDS)-0833, 2021). A site's number counts its element's sites in the structure's order.", "Spin–orbit coupling is left out, which can move the gradients at and beside Ir and Pt. In our tests it moved some heavy elements' by next to nothing, and Bi's in Bi₂Se₃ by over half.", "We haven't compared a gradient at Pt with measurement, so the known error doesn't cover it."], "caution": "Some of these results are doubtful; see the notes after them.", "structure": {"cell": {"a": 15.011, "b": 4.367, "c": 7.19, "beta": 117.2}, "sites": [["La", "4i", 0.1344, 0, 0.7989], ["La", "4i", 0.3847, 0, 0.7188], ["Ir", "2a", 0, 0, 0], ["Pt", "4i", 0.2457, 0, 0.2524]], "relaxed_in": "r²SCAN", "starting_structure": "a calculated one from the Alexandria database"}, "values": {"sites": {"La1": {"Vzz_1e21_V_per_m2": 6.09, "asymmetry": 0.54, "isotope": "139La", "quadrupole_coupling_size_MHz": 30.3, "highest_NQR_line_MHz": 6.3}, "La2": {"Vzz_1e21_V_per_m2": 7.57, "asymmetry": 0.43, "isotope": "139La", "quadrupole_coupling_size_MHz": 37.7, "highest_NQR_line_MHz": 7.92}, "Ir": {"Vzz_1e21_V_per_m2": -11.9, "asymmetry": 0.77, "Vzz_axis": "towards a neighbouring Pt", "isotope": "191Ir", "quadrupole_coupling_size_MHz": 234, "highest_NQR_line_MHz": 128}, "Pt": {"Vzz_1e21_V_per_m2": -13.7, "asymmetry": 0.24}}}, "ground_state": {"method": "r²SCAN", "program": "dft", "energy_above_hull_meV_per_atom": 56, "magnetic_order": "none"}, "notes_on_the_results": {"notes": ["By Löwdin's projections in the DFT code, Ir's d orbitals hold 8.13 electrons, and dxy + dx²−y² − (dxz + dyz)/2 − dz² is +0.03, with z along the axis of Vzz. These counts move charge from anions to cations, so they compare only between sites with like neighbours, and to about 0.03 electron. A positive imbalance makes Vzz more positive, but uneven p orbitals, which aren't counted, often outweigh it.", "The gradient at Pt is what is left of large parts that cancel.", "The gradient at Ir is less sure than the known error says.", "At La1, La2 and Pt, a coarser mesh of k-points may change the gradient by up to a quarter, or by 0.04 × 10²¹ V/m² where it is small."]}, "run_times": {"this_property": ["r²SCAN single point with electric field gradients (7 atoms, 1,920 k-points): 47 s on 16 vCPUs (Intel Xeon).", "r²SCAN single point with electric field gradients on a coarser k-mesh as a check (7 atoms, 960 k-points): 3.4 min on 4 vCPUs (Intel Xeon).", "r²SCAN single point (7 atoms, 480 k-points): 18 s on 16 vCPUs (AMD EPYC).", "Together these used 31 vCPU-minutes."]}}